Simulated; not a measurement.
{"formula": "BaCrF6", "space_group": "C2/m", "property": "magnetic ground state among collinear orders", "method": {"name": "r²SCAN+U (U = 1 eV on Cr)", "program": "dft", "known_error": "On oxides and halides with a U in our tests, it told rightly whether a magnet has a net moment or is an antiferromagnet in 158 of 184, missed measured ordered moments by 0.3 μB on average, and gave an order to 10 of 11 that really have none."}, "notes": ["The moments are spins alone, and a site's is that within a sphere whose radius is about 0.4 of its atom's shortest bond.", "A label such as F1 counts that element's sites, in the structure's order.", "In our tests on five chlorides and bromides, the gap in r²SCAN with a U was up to 1.5 eV too narrow. We have tested no fluoride, whose gap may be several eV too narrow.", "With a U, an order of the d orbitals can distort a crystal far more than it really does."], "caution": "Some of these results are doubtful; see the notes after them.", "structure": {"cell": {"a": 6.433, "b": 7.429, "c": 4.774, "beta": 102.79}, "sites": [["Ba", "2a", 0, 0, 0], ["Cr", "2d", 0, 0.5, 0.5], ["F", "4i", 0.2289, 0, 0.577], ["F", "8j", 0.0949, 0.3299, 0.7697]], "relaxed_in": "r²SCAN+U (U = 1 eV on Cr)", "starting_structure": "a measured one from the Crystallography Open Database"}, "values": {"magnetic_order": "ferromagnetic", "kind_of_order_is_decided_in_this_method": false, "net_moment_μB_per_formula_unit": 2.0, "magnetisation_T": 0.21, "site_moments_μB": {"Cr": 1.62, "F1": 0.03}, "list_of_orders": [{"order": "parallel spins", "energy_meV_per_magnetic_atom": 0}, {"order": "spins opposed in none of the Cr–Cr pairs at 4.77 Å, half at 4.91 Å and all at 7.43 Å", "energy_meV_per_magnetic_atom": 0.4}, {"order": "spins opposed in all of the Cr–Cr pairs at 4.77 Å, none at 4.91 Å and none at 7.43 Å", "energy_meV_per_magnetic_atom": 0.6}, {"order": "spins opposed in half of the Cr–Cr pairs at 4.77 Å, half at 4.91 Å and none at 7.43 Å", "energy_meV_per_magnetic_atom": 0.8}]}, "ground_state": {"method": "r²SCAN+U", "program": "dft", "energy_above_hull_meV_per_atom": 0}, "notes_on_the_results": {"notes": ["By their coarse meshes of k-points, the list's energies can be several meV off.", "The lowest orders that were compared lie within 1 meV per magnetic atom of each other, so in this method the crystal would order only below about 10 K, if at all, unless other pairs of spins couple more strongly.", "The crystal's relaxation began in space group R-3m with 8 atoms in the primitive cell, and didn't keep that symmetry.", "Learned potentials relaxed some other structures of this formula and put them higher, and DFT didn't calculate them, so one may still be lower.", "The magnetic order is undecided, since the lowest states are too close to rank with confidence. One of them has opposed spins and no net moment, and the values are for another.", "This is the lowest state found from nine collinear starts. The list's distances and energies, per Cr, are from rougher runs with fewer k-points, on the structure relaxed from parallel spins. With the full k-points, and relaxed only where that promised a gain, the best other state lies 0.4 meV per Cr higher. The gap depends on the order: in r²SCAN+U and on the same k-points, another state, with opposed spins and no net moment, has a gap that is 0.10 eV wider. In the rougher runs, an opposed order at +1.5 meV per Cr has a gap in r²SCAN+U that is 0.21 eV wider than parallel spins'. The list leaves out further states, from +0.9 up.", "The electrons with a U may settle in several states, and this is the lowest that a search found in this cell. The orbitals with a U have less symmetry than the starting structure, and the atoms were free to follow. A run that starts from free atoms' orbitals, with high parallel spins, ends instead in a metal. Before DFT's relaxation, which may have begun from a structure that a learned potential had relaxed, that lies 31 meV per atom above the lowest state that a search of the orbitals finds."]}}